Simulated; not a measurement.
{"formula": "BaSr3", "space_group": "Immm", "property": "relaxed structure and formation energy", "method": {"name": "r²SCAN", "program": "dft", "known_error": "On alloys and other crystals with few anions or none in our tests, it missed measured formation enthalpies by 0.05 eV per atom and volumes by 1.5% on average. Its competing phases and elements may have used any of our builds. Put on one zero, their energies agreed within 0.13 meV per atom in nine of ten, but about one magnetic run in fifty ended in another state."}, "notes": ["A learned potential took the relaxation's first steps, and DFT finished it. No distortion of lower symmetry was looked for, except any that an order of spins or orbitals brings, so the crystal may be unstable against one.", "A label such as Sr1 counts that element's sites, in the structure's order."], "caution": "Some of these results are doubtful; see the notes after them.", "values": {"formation_energy_eV_per_atom": null, "cohesive_energy_eV_per_atom": 1.88, "band_gap_eV": 0.0, "states_at_fermi_level_per_eV_per_atom": 0.29, "unenhanced_sommerfeld_coefficient_mJ_per_K2_per_mol_of_atoms": 0.69, "density_g_per_cm3": 2.81, "volume_Å3_per_atom": 59.1, "magnetic_order": "ferrimagnetic", "kind_of_order_is_decided_in_this_method": true, "net_moment_μB_per_formula_unit": 0.01, "dimensions_of_bonding": 3, "is_polar": false, "nearest_neighbours_Å": {"Ba–Sr": 4.21, "Sr–Sr": 4.21}, "neighbours": {"Ba": "12 Sr (4 at 4.21, 4 at 4.34 and 4 at 4.88 Å) and 2 Ba at 4.89 Å", "Sr1": "4 Ba at 4.21 Å and 4 Sr at 4.25 Å", "Sr2": "6 Sr (4 at 4.21 and 2 at 4.25 Å) and 4 Ba (2 at 4.34 and 2 at 4.88 Å)"}, "energy_above_hull_meV_per_atom": null}, "structure": {"cell": {"a": 4.887, "b": 6.851, "c": 14.122}, "sites": [["Ba", "2a", 0, 0, 0], ["Sr", "2c", 0.5, 0.5, 0], ["Sr", "4j", 0.5, 0, 0.2541]], "relaxed_in": "r²SCAN", "before_relaxation": {"source": "a calculated one from the Alexandria database", "space_group": "Immm", "cell": {"a": 4.791, "b": 6.824, "c": 13.648}, "sites": [["Ba", "2a", 0, 0, 0], ["Sr", "2c", 0.5, 0.5, 0], ["Sr", "4j", 0.5, 0, 0.2535]]}}, "notes_on_the_results": {"notes": ["The energy above the hull has no value, since the competing phases weren't searched for spins that no one atom holds, which could lower them too. Nor were the elements, so the formation energy, which such spins could change by much of its size, has no value either.", "The states at the Fermi level are averaged over about 0.1 eV. Its bands overlap so little that this average may be what gives it most of them, so they and the Sommerfeld coefficient are only rough.", "The spin density's absolute value adds up to 2.25 μB per formula unit, and the moments within atomic spheres, without their signs, to 0.02. Before it's relaxed, this state lies 35 meV per atom below the one without spin. DFT often gives a metal weak moments that the real one lacks, so this one's may not be real.", "The lowest antiferromagnetic state lies 7.5 meV per atom above this one, with the full k-points and before either is relaxed.", "In its magnetic order, a distortion shifts atoms by up to 0.02 Å, which is averaged out in the structure that is given.", "It has no gap, as the valence and conduction bands overlap, by at least 0.18 eV."]}, "run_times": {"relaxation_and_ground_state": ["The learned potential PET-MAD, first guess at the structure, which DFT may not use (4 atoms): 9 s on 4 vCPUs (Intel Xeon).", "r²SCAN single point, 3 runs (4 atoms): from 8 s (135 k-points, light settings) to 26 s (135 k-points, spin-polarised, light settings) on 4 vCPUs (Intel Xeon), summing to 51 s.", "r²SCAN relaxation, 3 runs (4 atoms): from 13 s (960 k-points, 6 steps) to 52 s (160 k-points, spin-polarised, 7 steps) on 16 vCPUs, summing to 92 s.", "r²SCAN single point, 18 runs: from 6 s (4 atoms, 72 k-points, light settings) to 6.2 min (8 atoms, 480 k-points, spin-polarised) on 4 vCPUs (Intel Xeon), summing to 20 min.", "r²SCAN single point (8 atoms, 36 k-points, spin-polarised, light settings): 2.3 min on 4 vCPUs (Intel Xeon).", "r²SCAN relaxation, 3 runs (4 atoms, spin-polarised): from 2.1 min (160 k-points, 5 steps) to 7.5 min (960 k-points, 5 steps) on 4 vCPUs (Intel Xeon), summing to 14 min.", "r²SCAN relaxation (4 atoms, 960 k-points, spin-polarised, 8 steps): 18 min on 4 vCPUs (Intel Xeon).", "r²SCAN single point with band energies, 2 runs (4 atoms, 960 k-points, bands at 171 k-points, spin-polarised): 5.0 to 9.3 min each on 4 vCPUs (Intel Xeon).", "r²SCAN single point with band energies, 5 runs (4 atoms, 960 k-points, spin-polarised): from 7.7 min (bands at 34 k-points) to 15 min (bands at 12 k-points) on 4 vCPUs (Intel Xeon), summing to 52 min.", "r²SCAN single point with band energies, 5 runs (4 atoms, 960 k-points, spin-polarised): from 3.4 min (bands at 12 k-points) to 5.2 min (bands at 171 k-points) on 16 vCPUs (Intel Xeon), summing to 22 min.", "Together these used 14 vCPU-hours."]}}